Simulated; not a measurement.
{"material": "amorphous La₀.₇Ta₀.₃O₁.₈ on 4H-SiC", "family": "amorphous insulators on GaN and silicon carbide", "design": {"channel": "4H-SiC", "host": "La", "guest": "Ta", "share": 0.3, "nitrogen": 0}, "what": "one cell of amorphous La₀.₇Ta₀.₃O₁.₈", "formula": "La24Ta10O61", "method": "Quenched from the melt with the learned potential PET-MAD, which also gave the vibrations, and relaxed with its cell in r²SCAN (our DFT code). The gap with vibrations is from one snapshot, so its difference from the gap at rest is noisy. A gap is at Γ. It passes over one filled level for every 20 anions, and up to as many empty ones that are spread over fewer than ten atoms. The optical permittivity is from r²SCAN in VASP.", "check_against_measurements": {"summary": "Barriers for holes were compared with 18 photoemission values from three groups, mostly of simple oxides on GaN. A change of insulator within one group's values was 0.63 eV off, against 1.03 eV for predicting no change, but among the metal oxides alone it was hardly better than predicting no change. Barriers for electrons failed the same check (1.6 eV off, no better than no change), and oxynitrides, the interface's own dipole and the other properties are unchecked.", "properties": {"barrier for holes": {"bar": "missed, with an error in a change of 0.63 eV, where 0.5 was allowed and predicting no change gives 1.03", "least_change_taken_as_resolved": "0.65 eV"}}, "failed": {"barrier for electrons": "an error in a change of 1.63 eV, against a bar of 0.50 and 1.60 for predicting no change"}}, "known_limit": "Against 12 measured cases on GaN and SiC, ten of this method's conduction edges were within about 0.8 eV, as often high as low. MgO's was about 3 eV too low, and that of an oxide of Al and Ti 1.5 eV too high. So a change in the barrier for electrons between insulators was no better than predicting none.", "caveats": ["By our own rule, a cell is partly crystallised if its cations' strongest Bragg peak is over half a perfect crystal's. Glassy ones have 0.15 to 0.4 of it, and some lie between.", "The hybrid's gaps of these glasses can miss those of real films by about 2 eV either way. Silica's is 9.9 eV against a measured 8.9 (Afanas'ev and Stesmans, 2000), and MgO's barriers on GaN are 2.3 eV for holes and 0.1 for electrons, against a measured 1.2 and 2.8 (Supardan and colleagues, 2019)."], "quench_ps": 14.1, "partly_crystallised": false, "density_g_cm3": 6.709, "optical_permittivity_zz": 4.052, "gap_ev": {"r2scan": 4.197, "hse06": 5.253, "dielectric_dependent_pbe0": 5.975, "dielectric_dependent_pbe0_with_vibrations": 5.596}, "cations": {"La": {"anions_around": 6.917, "median_bond_angstrom": 2.501}, "Ta": {"anions_around": 5.7, "median_bond_angstrom": 1.973}}, "largest_force_left_ev_angstrom": 0.054, "structure_from_learned_potential": {"lattice_angstrom": [[11.552, 0.0, 0.0], [0.0, 11.552, 0.0], [0.0, 0.0, 11.552]], "sites_fractional": [["O", 0.9205, 0.4226, 0.9484], ["La", 0.0953, 0.892, 0.9291], ["O", 0.491, 0.6821, 0.0028], ["O", 0.7072, 0.8061, 0.8884], ["La", 0.7789, 0.3309, 0.8217], ["La", 0.6079, 0.5985, 0.8609], ["O", 0.0587, 0.9841, 0.7439], ["O", 0.854, 0.215, 0.643], ["O", 0.2023, 0.7652, 0.3054], ["O", 0.8193, 0.6313, 0.9897], ["La", 0.7913, 0.4573, 0.1226], ["O", 0.4489, 0.5, 0.7919], ["Ta", 0.9223, 0.0912, 0.727], ["O", 0.6191, 0.4557, 0.221], ["Ta", 0.7769, 0.7978, 0.0404], ["La", 0.0831, 0.2719, 0.9724], ["La", 0.9542, 0.2524, 0.4518], ["O", 0.7956, 0.6097, 0.7432], ["La", 0.4477, 0.3076, 0.8754], ["O", 0.0817, 0.5976, 0.9965], ["Ta", 0.9559, 0.5955, 0.8994], ["La", 0.101, 0.9409, 0.2312], ["O", 0.2806, 0.7788, 0.8786], ["O", 0.9937, 0.8623, 0.3956], ["O", 0.7993, 0.9883, 0.7207], ["O", 0.8759, 0.1443, 0.8772], ["O", 0.694, 0.4127, 0.6501], ["O", 0.9645, 0.0393, 0.5464], ["O", 0.3086, 0.4837, 0.2634], ["O", 0.7075, 0.7292, 0.1748], ["La", 0.3952, 0.8784, 0.7339], ["O", 0.5274, 0.723, 0.6881], ["O", 0.3706, 0.2394, 0.2546], ["O", 0.7131, 0.949, 0.0654], ["O", 0.7555, 0.11, 0.4179], ["O", 0.0021, 0.5155, 0.7521], ["O", 0.9687, 0.0923, 0.3127], ["O", 0.4567, 0.9176, 0.9458], ["Ta", 0.3697, 0.7992, 0.0319], ["La", 0.4089, 0.6024, 0.5755], ["La", 0.713, 0.8095, 0.6726], ["La", 0.8598, 0.0862, 0.1255], ["O", 0.9889, 0.7401, 0.8328], ["O", 0.254, 0.0093, 0.6091], ["O", 0.1478, 0.2515, 0.5], ["Ta", 0.8657, 0.9895, 0.4138], ["O", 0.2892, 0.6609, 0.0878], ["La", 0.8527, 0.715, 0.3433], ["Ta", 0.2074, 0.1119, 0.7268], ["O", 0.6192, 0.2083, 0.7811], ["O", 0.2383, 0.9047, 0.0756], ["O", 0.2057, 0.3835, 0.8585], ["O", 0.7861, 0.2616, 0.1619], ["O", 0.459, 0.9406, 0.4211], ["O", 0.1373, 0.3834, 0.1426], ["La", 0.4772, 0.5883, 0.1986], ["La", 0.385, 0.0716, 0.1048], ["O", 0.9345, 0.5766, 0.2444], ["O", 0.5149, 0.2064, 0.47], ["O", 0.7683, 0.5996, 0.5042], ["La", 0.6288, 0.0293, 0.8937], ["O", 0.8199, 0.9239, 0.2667], ["O", 0.9686, 0.7021, 0.5659], ["O", 0.9314, 0.8413, 0.0648], ["O", 0.2513, 0.9864, 0.345], ["La", 0.0972, 0.8643, 0.5653], ["Ta", 0.3427, 0.8291, 0.3793], ["O", 0.9619, 0.443, 0.541], ["O", 0.2767, 0.2315, 0.0379], ["O", 0.5577, 0.0776, 0.2166], ["O", 0.395, 0.4327, 0.0509], ["O", 0.6542, 0.423, 0.9416], ["Ta", 0.9064, 0.5705, 0.6258], ["O", 0.7599, 0.8741, 0.4816], ["La", 0.6034, 0.2574, 0.286], ["O", 0.2631, 0.041, 0.8547], ["Ta", 0.2993, 0.3529, 0.1569], ["O", 0.0703, 0.2059, 0.7544], ["O", 0.4439, 0.6992, 0.3767], ["O", 0.4289, 0.8414, 0.189], ["O", 0.5296, 0.4741, 0.4654], ["La", 0.3265, 0.1484, 0.4477], ["La", 0.1376, 0.591, 0.2028], ["Ta", 0.6827, 0.4574, 0.5002], ["La", 0.6066, 0.9092, 0.2816], ["O", 0.2961, 0.7913, 0.5354], ["La", 0.154, 0.3908, 0.6593], ["O", 0.0473, 0.0697, 0.0567], ["O", 0.3137, 0.2285, 0.6947], ["O", 0.5663, 0.9661, 0.7031], ["O", 0.7569, 0.3482, 0.4117], ["La", 0.64, 0.133, 0.5958], ["O", 0.5091, 0.1574, 0.9857], ["La", 0.2792, 0.5649, 0.8888], ["O", 0.2448, 0.5632, 0.669]]}, "structure_after_r2scan": {"lattice_angstrom": [[11.408, 0.007, -0.128], [0.007, 12.017, 0.142], [-0.128, 0.142, 11.051]], "sites_fractional": [["O", 0.9131, 0.4351, 0.9522], ["La", 0.0995, 0.8944, 0.9236], ["O", 0.4927, 0.6842, 0.0052], ["O", 0.708, 0.8102, 0.8972], ["La", 0.7626, 0.341, 0.8222], ["La", 0.614, 0.6084, 0.8667], ["O", 0.0568, 0.0079, 0.7499], ["O", 0.8399, 0.2325, 0.6593], ["O", 0.195, 0.7561, 0.3232], ["O", 0.8273, 0.6414, 0.9902], ["La", 0.8052, 0.4635, 0.1306], ["O", 0.4469, 0.5115, 0.7861], ["Ta", 0.9186, 0.1129, 0.7415], ["O", 0.6323, 0.4593, 0.2809], ["Ta", 0.7903, 0.8067, 0.0472], ["La", 0.0737, 0.2997, 0.9581], ["La", 0.9364, 0.2531, 0.4282], ["O", 0.8017, 0.6276, 0.7467], ["La", 0.4278, 0.3139, 0.8621], ["O", 0.0812, 0.5909, 0.9844], ["Ta", 0.9491, 0.5995, 0.8817], ["La", 0.101, 0.9219, 0.2447], ["O", 0.2891, 0.7848, 0.8684], ["O", 0.0076, 0.8719, 0.4496], ["O", 0.8015, 0.0054, 0.7595], ["O", 0.8809, 0.1765, 0.8989], ["O", 0.7249, 0.445, 0.6327], ["O", 0.9187, 0.0718, 0.5569], ["O", 0.3111, 0.4766, 0.2681], ["O", 0.7114, 0.7398, 0.1797], ["La", 0.4039, 0.8895, 0.7135], ["O", 0.5388, 0.7341, 0.6946], ["O", 0.3662, 0.2368, 0.2463], ["O", 0.7387, 0.9592, 0.0662], ["O", 0.7446, 0.0789, 0.3635], ["O", 0.9764, 0.4975, 0.7418], ["O", 0.9871, 0.0836, 0.3229], ["O", 0.4626, 0.9235, 0.9606], ["Ta", 0.3762, 0.8021, 0.0313], ["La", 0.4145, 0.6064, 0.5871], ["La", 0.7224, 0.8259, 0.6823], ["La", 0.8806, 0.097, 0.1304], ["O", 0.0165, 0.7312, 0.8021], ["O", 0.259, 0.019, 0.6062], ["O", 0.1371, 0.2581, 0.4816], ["Ta", 0.8829, 0.9813, 0.4214], ["O", 0.2903, 0.6626, 0.0895], ["La", 0.8628, 0.7159, 0.3515], ["Ta", 0.2037, 0.1118, 0.7264], ["O", 0.6073, 0.2221, 0.7699], ["O", 0.2428, 0.8936, 0.0779], ["O", 0.203, 0.4021, 0.8432], ["O", 0.8295, 0.2757, 0.1992], ["O", 0.4844, 0.9028, 0.4373], ["O", 0.1329, 0.3875, 0.1441], ["La", 0.4709, 0.5886, 0.2027], ["La", 0.3566, 0.0764, 0.0893], ["O", 0.939, 0.5791, 0.2427], ["O", 0.5051, 0.1765, 0.4535], ["O", 0.7457, 0.585, 0.4651], ["La", 0.6222, 0.0438, 0.9036], ["O", 0.8671, 0.9051, 0.2613], ["O", 0.9454, 0.666, 0.5438], ["O", 0.9543, 0.8259, 0.054], ["O", 0.2804, 0.9751, 0.3248], ["La", 0.1117, 0.7587, 0.6025], ["Ta", 0.3553, 0.8227, 0.3757], ["O", 0.9525, 0.4312, 0.522], ["O", 0.2668, 0.2474, 0.0224], ["O", 0.5377, 0.0621, 0.2], ["O", 0.3933, 0.4371, 0.0478], ["O", 0.6599, 0.4389, 0.9658], ["Ta", 0.8658, 0.5388, 0.608], ["O", 0.7633, 0.8752, 0.4793], ["La", 0.6, 0.224, 0.2721], ["O", 0.2729, 0.047, 0.8603], ["Ta", 0.2963, 0.356, 0.1545], ["O", 0.0699, 0.2176, 0.7505], ["O", 0.4333, 0.6771, 0.3833], ["O", 0.4342, 0.8197, 0.2031], ["O", 0.5034, 0.4497, 0.5], ["La", 0.3087, 0.1483, 0.4401], ["La", 0.1386, 0.5884, 0.2044], ["Ta", 0.6552, 0.4463, 0.4569], ["La", 0.6235, 0.9148, 0.2837], ["O", 0.3092, 0.7906, 0.5459], ["La", 0.1437, 0.3948, 0.6382], ["O", 0.0602, 0.0522, 0.0652], ["O", 0.302, 0.2346, 0.6896], ["O", 0.5752, 0.978, 0.7046], ["O", 0.7145, 0.3013, 0.4452], ["La", 0.6505, 0.1372, 0.5868], ["O", 0.4998, 0.1734, 0.9855], ["La", 0.2754, 0.5764, 0.8877], ["O", 0.2185, 0.5863, 0.6487]]}, "run_times": ["r²SCAN and HSE06 on the channel's crystal in our DFT code (8 atoms): 8 s on 16 vCPUs (Intel Xeon).", "melt, quench and vibrations of the glass with PET-MAD, 6 runs (95 atoms): 2,157 to 3,503 s each on 4 vCPUs (AMD EPYC).", "r²SCAN relaxation of the glass in our DFT code, 6 runs (95 atoms): 153 to 1,189 s each on 16 vCPUs (AMD EPYC, Intel Xeon).", "levels of the glass in our DFT code, once with HSE06 and twice with dielectric-dependent PBE0, 6 runs (95 atoms): 379 to 467 s each on 16 vCPUs (AMD EPYC, Intel Xeon).", "melt and quench of the insulator on the channel with PET-MAD, 10 runs (264 atoms): 1,198 to 1,435 s each on 16 vCPUs (AMD EPYC).", "r²SCAN relaxation of the stack in our DFT code, 10 runs (360 atoms): 215 to 1,100 s each on 16 vCPUs (AMD EPYC, Intel Xeon)."]}